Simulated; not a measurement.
{"series": "The step along [1-10] on NiAl(110)", "what_changes": "the terraces' width", "about": "These values are gathered from the members' own records, and the series may have further members that aren't given here. A pair of members is compared in the methods that have both. The methods disagree on it if two put it in opposite orders, each by more than any stated margin, and it's otherwise too close to tell if one is within that margin. Signs are counted likewise. A percentage is null where the mean size is within the margin. Agreement between methods doesn't show that they're right.", "quantities": [{"quantity": "the step's energy, in meV/Å, with its lowest ending and the chemical potentials midway", "methods_and_checks": ["Single points in VASP on PBEsol's structures, each stretched to the method's own bulk lattice, at 0 K and with no reconstruction. The slabs are about 18 Å thick, with 0.3 eV of smearing. The method missed our check against 13 measured step energies: r²SCAN+rVV10 was within 20% on Cu, Ag, Pt and Pb, but far off on TiN(111) and Nb(110). Its dipoles were 28% and 76% under two measured ones."], "members": [{"member": "5.7 Å, on (2 2 -1)", "r²SCAN+rVV10": 129.1, "PBEsol": 123.8, "RPBE": 121.6, "LDA": 119.2}, {"member": "8.6 Å, on (3 3 -1)", "r²SCAN+rVV10": 124.1, "PBEsol": 119.0, "RPBE": 117.8, "LDA": 113.9}, {"member": "11.5 Å, on (4 4 -1)", "r²SCAN+rVV10": 120.6, "PBEsol": 115.3, "RPBE": 113.8, "LDA": 110.3}, {"member": "14.3 Å, on (5 5 -1)", "r²SCAN+rVV10": 121.1, "PBEsol": 115.1, "RPBE": 114.0, "LDA": 109.8}], "agreement": {"margin": 3.0, "all methods": {"on_each_member's_sign": {"agree": 4, "disagree": 0}, "on_each_pair's_order": {"agree": 4, "disagree": 0, "too_close_to_tell": 2}}, "PBEsol against r²SCAN+rVV10": {"on_each_member's_sign": {"agree": 4, "disagree": 0}, "on_each_pair's_order": {"agree": 4, "disagree": 0, "too_close_to_tell": 2}, "mean_difference": -5.42, "mean_absolute_difference_as_percent_of_the_mean_size": 4.4, "mean_absolute_difference_in_changes_between_members_as_percent_of_their_mean_size": 9.5}, "RPBE against r²SCAN+rVV10": {"on_each_member's_sign": {"agree": 4, "disagree": 0}, "on_each_pair's_order": {"agree": 4, "disagree": 0, "too_close_to_tell": 2}, "mean_difference": -6.92, "mean_absolute_difference_as_percent_of_the_mean_size": 5.6, "mean_absolute_difference_in_changes_between_members_as_percent_of_their_mean_size": 13.7}, "LDA against r²SCAN+rVV10": {"on_each_member's_sign": {"agree": 4, "disagree": 0}, "on_each_pair's_order": {"agree": 4, "disagree": 0, "too_close_to_tell": 2}, "mean_difference": -10.4, "mean_absolute_difference_as_percent_of_the_mean_size": 8.4, "mean_absolute_difference_in_changes_between_members_as_percent_of_their_mean_size": 15.1}}}, {"quantity": "the step's dipole, in debye for each period, with its lowest ending and the chemical potentials midway", "methods_and_checks": ["Single points in VASP on PBEsol's structures, each stretched to the method's own bulk lattice, at 0 K and with no reconstruction. The slabs are about 18 Å thick, with 0.3 eV of smearing. The method missed our check against 13 measured step energies: r²SCAN+rVV10 was within 20% on Cu, Ag, Pt and Pb, but far off on TiN(111) and Nb(110). Its dipoles were 28% and 76% under two measured ones."], "members": [{"member": "5.7 Å, on (2 2 -1)", "PBEsol": 0.217, "RPBE": 0.183, "LDA": 0.227}, {"member": "8.6 Å, on (3 3 -1)", "PBEsol": 0.212, "RPBE": 0.177, "LDA": 0.223}, {"member": "11.5 Å, on (4 4 -1)", "r²SCAN+rVV10": 0.226, "PBEsol": 0.223, "RPBE": 0.186, "LDA": 0.233}, {"member": "14.3 Å, on (5 5 -1)", "r²SCAN+rVV10": 0.216, "PBEsol": 0.213, "RPBE": 0.176, "LDA": 0.224}], "agreement": {"margin": 0.02, "all methods": {"on_each_member's_sign": {"agree": 4, "disagree": 0}, "on_each_pair's_order": {"agree": 0, "disagree": 0, "too_close_to_tell": 6}}, "RPBE against PBEsol": {"on_each_member's_sign": {"agree": 4, "disagree": 0}, "on_each_pair's_order": {"agree": 0, "disagree": 0, "too_close_to_tell": 6}, "mean_difference": -0.0358, "mean_absolute_difference_as_percent_of_the_mean_size": 16.5, "mean_absolute_difference_in_changes_between_members_as_percent_of_their_mean_size": null}, "LDA against PBEsol": {"on_each_member's_sign": {"agree": 4, "disagree": 0}, "on_each_pair's_order": {"agree": 0, "disagree": 0, "too_close_to_tell": 6}, "mean_difference": 0.0105, "mean_absolute_difference_as_percent_of_the_mean_size": 4.9, "mean_absolute_difference_in_changes_between_members_as_percent_of_their_mean_size": null}, "r²SCAN+rVV10 against PBEsol": {"on_each_member's_sign": {"agree": 2, "disagree": 0}, "on_each_pair's_order": {"agree": 0, "disagree": 0, "too_close_to_tell": 1}, "mean_difference": 0.003, "mean_absolute_difference_as_percent_of_the_mean_size": 1.4, "mean_absolute_difference_in_changes_between_members_as_percent_of_their_mean_size": null}}}]}